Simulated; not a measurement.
{"formula": "PtSnS4", "space_group": "C2/m", "property": "Seebeck coefficient against doping and temperature", "of": {"carriers": "holes"}, "method": {"name": "Boltzmann equation at a constant relaxation time, on HSE06's bands with spin–orbit coupling, as our own script fitted them to its levels and r²SCAN's", "program": "The DFT code and BoltzTraP2 26.3.1", "known_error": "In our only tests with gaps over 1 eV in r²SCAN, on three oxides and TiCoSb, whose gaps reach 2.2 eV, it fell short of all 14 measured coefficients, typically by a third."}, "notes": ["BoltzTraP2 interpolated the bands from 614 k-points that symmetry leaves distinct, and misses further points near the edges by about 1 meV.", "Each mass is that of one parabolic band with as many holes and the same conductivity or Seebeck coefficient.", "The values without an axis are for grains of all orientations side by side. In so low a symmetry the axes are the conductivity's principal ones, which are found anew at each doping and temperature.", "While one sign of carrier conducts, the coefficient depends on how the relaxation time changes with energy, and not on its length. The second set of values has scattering in proportion to the density of states, which in doped crystals missed measurements by more, nearly always falling short, and sometimes had the wrong sign.", "The highest power factor is sought among the dopings of 10¹⁷ to 10²¹ per cm³ that give the coefficient the carriers' own sign, and leave the Fermi level within 0.5 eV of the gap.", "Doping only moves the Fermi level in the static crystal's bands, which is crude at 10²¹ per cm³. Phonon drag and polarons are left out, and whether the crystal can be so doped or so heated isn't calculated.", "The remaining notes are on the crystal's structure and ground state.", "The gap in r²SCAN+rVV10 is typically 20 to 30% too narrow, by our tests."], "structure": {"cell": {"a": 11.412, "b": 3.605, "c": 6.221, "beta": 100.86}, "sites": [["Pt", "2a", 0, 0, 0], ["Sn", "2d", 0, 0.5, 0.5], ["S", "4i", 0.1247, 0, 0.3552], ["S", "4i", 0.3841, 0, 0.1063]], "relaxed_in": "r²SCAN+rVV10", "starting_structure": "a calculated one from the Alexandria database"}, "values": {"net_doping_per_cm3": [1e+18, 1e+19, 1e+20, 1e+21], "seebeck_coefficient_microvolt_per_K": {"300 K": [524, 327, 148, 40], "600 K": [619, 421, 230, 77], "900 K": [676, 478, 284, 116]}, "seebeck_coefficient_with_scattering_by_density_of_states_microvolt_per_K": {"300 K": [478, 282, 106, 9], "600 K": [560, 363, 172, 23], "900 K": [610, 412, 217, 46]}, "seebeck_coefficient_by_axis_microvolt_per_K": {"best conducting": {"300 K": [511, 314, 132, 22], "600 K": [593, 395, 203, 46], "900 K": [642, 444, 248, 77]}, "second": {"300 K": [553, 384, 203, 59], "600 K": [688, 490, 293, 107], "900 K": [735, 537, 338, 149]}, "third": {"300 K": [581, 356, 170, 48], "600 K": [644, 446, 252, 89], "900 K": [700, 502, 306, 134]}}, "conductivity_over_relaxation_time_1e18_per_ohm_m_s": {"300 K": [0.037, 0.37, 3.6, 29], "600 K": [0.034, 0.34, 3.3, 26], "900 K": [0.03, 0.3, 2.9, 23]}, "conductivity_over_relaxation_time_by_axis_1e18_per_ohm_m_s": {"best conducting": {"300 K": [0.086, 0.85, 7.7, 40], "600 K": [0.067, 0.67, 6.2, 35], "900 K": [0.051, 0.51, 4.8, 29]}, "second": {"300 K": [0.013, 0.13, 1.6, 32], "600 K": [0.02, 0.2, 2.2, 29], "900 K": [0.024, 0.24, 2.5, 27]}, "third": {"300 K": [0.013, 0.13, 1.4, 16], "600 K": [0.015, 0.15, 1.5, 15], "900 K": [0.015, 0.15, 1.4, 13]}}, "fermi_level_below_the_valence_band_top_eV": {"300 K": [-0.1, -0.03, 0.05, 0.24], "600 K": [-0.25, -0.13, 0.01, 0.22], "900 K": [-0.42, -0.25, -0.06, 0.19]}, "conductivity_mass_in_electron_masses": {"300 K": [0.76, 0.76, 0.79, 0.97], "600 K": [0.83, 0.83, 0.85, 1.1], "900 K": [0.95, 0.95, 0.97, 1.2]}, "seebeck_mass_in_electron_masses": {"300 K": [1.3, 1.3, 1.3, 1.4], "600 K": [1.3, 1.3, 1.3, 1.3], "900 K": [1.4, 1.4, 1.4, 1.4]}, "highest_power_factor_over_relaxation_time_1e10_W_per_m_K2_s": {"300 K": 8.0, "600 K": 21, "900 K": 33}, "doping_at_that_power_factor_per_cm3": {"300 K": 2e+20, "600 K": 3e+20, "900 K": 5e+20}, "seebeck_coefficient_at_that_power_factor_microvolt_per_K": {"300 K": 115, "600 K": 146, "900 K": 160}, "gap_of_these_bands_eV": 1.99}, "ground_state": {"method": "r²SCAN+rVV10", "program": "dft", "energy_above_hull_meV_per_atom": 3, "magnetic_order": "none"}, "notes_on_the_results": {"notes": ["The bands are r²SCAN's, corrected by a fit to HSE06's own levels at 61 k-points. Near the edges the fit misses a point that is left out of it by about 6 meV, on average.", "The bands have a gap of 1.99 eV, against a gap of 1.44 eV in r²SCAN with spin–orbit coupling.", "Within 0.3 eV of their top, the valence bands have maxima at Γ (one valley) and at the zone-boundary point k = (1, 0, 0) (one valley, 0.10 eV lower). Here k is in the reciprocal axes of the conventional cell. Valleys with a barrier of under 15 meV between them count as one."]}, "run_times": {"this_property": ["r²SCAN single point, 2 runs (6 atoms): 7 s (80 k-points) and 14 s (300 k-points) on 4 vCPUs (AMD EPYC).", "r²SCAN single point with band energies, 3 runs (6 atoms, 80 k-points): from 10 s (bands at 15 k-points) to 16 s (bands at 142 k-points) on 4 vCPUs (AMD EPYC), summing to 38 s.", "r²SCAN+SOC single point with band energies, 8 runs (6 atoms, 80 k-points): from 4 s (bands at 25 k-points) to 26 s (bands at 151 k-points) on 16 vCPUs, summing to 91 s.", "Gaussian-process model of a hybrid's correction to the bands, 3 runs: 2 s each on 4 vCPUs (AMD EPYC), summing to 6 s.", "HSE06+SOC single point with band energies, 2 runs (6 atoms, 72 k-points, light settings): 33 s (bands at 16 k-points) and 93 s (bands at 20 k-points) on 16 vCPUs.", "BoltzTraP2, band interpolation and Boltzmann transport (6 atoms, 8 bands, 614 irreducible k-points): 13 s on 4 vCPUs (AMD EPYC).", "BoltzTraP2, band interpolation and search for valleys (6 atoms, 8 bands, 614 irreducible k-points): 8 s on 4 vCPUs (AMD EPYC).", "Together these used 64 vCPU-minutes."]}}